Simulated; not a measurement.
{"material": "Fe(110) on Al₂O₃(01−12) (corundum structure)", "family": "metal films on oxides and halides", "design": {"metal": "Fe(110)", "substrate": "Al2O3(01-12)"}, "interface": "Fe(110) on Al₂O₃(01−12) (corundum structure)", "metal_structure": "bcc", "model": "A clean film on a clean face, at 0 K. It is strained to a common cell with at least six of its atoms to a layer, and never to a smaller one or a multiple of that, even where the two lattices match, so it usually meets the face at many different sites. The work of adhesion is the work to part them, or twice the metal's surface energy if that is less. The contact angle follows from it by the Young–Dupré equation.", "method": "r²SCAN+rVV10 with PAW at 450 eV, in the DFT code. The learned potential PET-MAD searched for the face's reconstruction and the film's placing, and DFT relaxed the lowest that it found, with the ceramic's lower half held and the film's outer layers rigid. There is no dipole correction. Each material's crystal and surface energy, and an insulator's band edges, were calculated once beforehand, and aren't among this design's timed runs.", "check_against_measurements": {"summary": "The work of adhesion was compared with published wetting, mostly read at second hand (Harding 1970, Ogino 1973, Li 1992, Gladkikh 2015, and others). Nearly all is of liquid drops, whose works were divided by 0.78, the median ratio of the liquids' measured tensions to the calculated surface energies. On 46 pairs, changes were 0.73 J/m² off, against 0.84 for predicting none, but changes of substrate alone were no better than predicting none, and Fe, Co and Ni on silica came out about 1 J/m² too low. So the least change is supported only for a change of metal. A single contact angle, fitted to all pairs, does better, at 0.60. Pairs that reacted in the laboratory were left out, though some are allowed here, such as Ti on MgO. The angle was not scored, and the height and the barrier are unchecked. Three pairs that were found later, on Y₂O₃ and BaTiO₃, were missed by 0.4 to 0.6 J/m², and leave those figures nearly as they are. Only 16 of the listed crystals were compared, so the rest are unchecked, as are films of Sb, Bi and compounds.", "properties": {"work of adhesion": {"bar": "missed, with an error in a change of 0.73 J/m² where at most 0.45 was allowed, and 73% of signs right where 80% were needed", "least_change_taken_as_resolved": "0.8 J/m²"}}, "failed": {"a work of adhesion's change between two substrates": "an error in a change of 0.68 J/m², against a bar of 0.45 and 0.60 for predicting no change"}}, "known_limit": "The work to part is the strained film's, while the metal's surface energy is the unstrained one. The contact angle, the cap on the work of adhesion and any interface energy therefore mix the two, and may be biased where the strain changes the film's area by over 5%, as it does in this cell. The size of that bias wasn't calculated.", "warnings": ["PET-MAD has no spin and distorts iron films, so this placing is little better than random. A defect left in the film can lower the work by about 0.25 J/m².", "The pair was screened for reactions by a potential with no spin, which can miss this metal's."], "caution": "Some of these results are doubtful; see the notes after them.", "work_of_adhesion_J_per_m2": 1.65, "work_to_part_J_per_m2": 1.65, "work_to_part_before_sides_relax_J_per_m2": 2.21, "work_to_part_by_PET_MAD_J_per_m2": 1.88, "contact_angle_degrees": 115, "metal_surface_energy_J_per_m2": 2.84, "ceramic_surface_energy_mean_of_both_faces_J_per_m2": 2.17, "first_layer_above_highest_ceramic_atom_angstrom": 2.04, "first_layer_to_nearest_ceramic_atom": {"Fe–O": {"least_angstrom": 1.97, "mean_angstrom": 2.55}, "Fe–Al": {"least_angstrom": 2.65, "mean_angstrom": 2.8}}, "in_the_top_angstrom_of_a_cell_of_the_bare_face": "4 O and 2 Al", "area_angstrom2": 73.0, "film_principal_strains": [0.0356, 0.0194], "angle_as_laid_between_film_shortest_in_plane_bond_and_face_shortest_repeat_degrees": 19.8, "k_mesh": [5, 2, 1], "electron_barrier_with_HSE06_edges_eV": 3.89, "ceramic_HSE06_gap_on_its_mesh_eV": 8.16, "barrier_range_over_the_middle_atoms_eV": 0.2, "barrier_definition": "The bulk's HSE06 conduction edge, lined up on the electrostatic potential at the slab's middle atoms, less the slab's r²SCAN+rVV10 Fermi level. The range is the span of those atoms' line-ups. That span is between single sites of a thin, relaxed slab, and isn't the mean's error. In 173 test designs the innermost atoms alone moved the mean by at most about 0.25 eV.", "bulk_HSE06_and_r2SCAN_edges_seconds_on_16_CPUs": 27, "structure_relaxed_by_PET_MAD": {"cell_angstrom": [[0.0, 5.12, 0.0], [-14.256, 0.0, 0.0], [0.0, 0.0, 27.473]], "elements": ["O", "O", "O", "O", "O", "O", "Al", "Al", "Al", "Al", "Al", "Al", "O", "O", "O", "O", "O", "O", "Al", "Al", "Al", "Al", "Al", "Al", "O", "O", "O", "O", "O", "O", "O", "O", "O", "O", "O", "O", "Al", "Al", "Al", "Al", "Al", "Al", "O", "O", "O", "O", "O", "O", "Al", "Al", "Al", "Al", "Al", "Al", "O", "O", "O", "O", "O", "O", "O", "O", "O", "O", "O", "O", "Al", "Al", "Al", "Al", "Al", "Al", "O", "O", "O", "O", "O", "O", "Al", "Al", "Al", "Al", "Al", "Al", "O", "O", "O", "O", "O", "O", "Fe", "Fe", "Fe", "Fe", "Fe", "Fe", "Fe", "Fe", "Fe", "Fe", "Fe", "Fe", "Fe", "Fe", "Fe", "Fe", "Fe", "Fe", "Fe", "Fe", "Fe", "Fe", "Fe", "Fe", "Fe", "Fe", "Fe", "Fe", "Fe", "Fe", "Fe", "Fe", "Fe", "Fe", "Fe", "Fe", "Fe", "Fe", "Fe", "Fe", "Fe", "Fe", "Fe", "Fe", "Fe", "Fe", "Fe", "Fe"], "positions_angstrom": [[-7.894, 4.013, 5.5], [-3.142, 4.013, 5.5], [-12.646, 4.013, 5.5], [-8.739, 1.453, 5.5], [-3.987, 1.453, 5.5], [-13.491, 1.453, 5.5], [-7.263, 0.559, 5.905], [-2.511, 0.559, 5.905], [-12.015, 0.559, 5.905], [-9.37, 3.12, 5.905], [-4.618, 3.12, 5.905], [-14.122, 3.12, 5.905], [-5.682, 4.595, 6.42], [-0.93, 4.595, 6.42], [-10.434, 4.595, 6.42], [-6.199, 2.035, 6.42], [-1.447, 2.035, 6.42], [-10.951, 2.035, 6.42], [-7.113, 3.477, 7.186], [-2.361, 3.477, 7.186], [-11.865, 3.477, 7.186], [-9.52, 0.916, 7.186], [-4.768, 0.916, 7.186], [-0.016, 0.916, 7.186], [-7.862, 0.176, 7.635], [-3.11, 0.176, 7.635], [-12.614, 0.176, 7.635], [-8.772, 2.736, 7.635], [-4.019, 2.736, 7.635], [-13.524, 2.736, 7.635], [-5.49, 1.002, 8.912], [-0.738, 1.002, 8.912], [-10.242, 1.002, 8.912], [-6.391, 3.562, 8.912], [-1.639, 3.562, 8.912], [-11.143, 3.562, 8.912], [-9.502, 2.791, 9.304], [-4.75, 2.791, 9.304], [-14.254, 2.791, 9.304], [-7.13, 0.23, 9.304], [-2.378, 0.23, 9.304], [-11.882, 0.23, 9.304], [-8.048, 1.672, 9.998], [-3.296, 1.672, 9.998], [-12.8, 1.672, 9.998], [-8.584, 4.233, 9.998], [-3.832, 4.233, 9.998], [-13.336, 4.233, 9.998], [-9.493, 0.56, 10.704], [-4.756, 0.557, 10.706], [-14.263, 0.548, 10.678], [-7.133, 3.119, 10.709], [-2.384, 3.115, 10.699], [-11.869, 3.111, 10.684], [-5.489, 2.347, 11.086], [-0.737, 2.346, 11.068], [-10.224, 2.348, 11.078], [-6.398, 4.906, 11.087], [-1.656, 4.902, 11.079], [-11.136, 4.91, 11.067], [-7.843, 3.201, 12.422], [-3.116, 3.182, 12.409], [-12.578, 3.188, 12.366], [-8.773, 0.64, 12.414], [-4.049, 0.64, 12.417], [-13.534, 0.616, 12.358], [-7.142, 4.992, 12.801], [-2.425, 4.984, 12.78], [-11.876, 4.984, 12.755], [-9.474, 2.426, 12.789], [-4.765, 2.42, 12.801], [0.039, 2.432, 12.743], [-5.694, 3.859, 13.564], [-0.936, 3.832, 13.504], [-10.422, 3.856, 13.537], [-6.199, 1.303, 13.565], [-1.451, 1.274, 13.512], [-10.932, 1.293, 13.528], [-7.132, 2.794, 14.275], [-2.395, 2.761, 14.189], [-11.848, 2.782, 14.214], [-9.515, 0.228, 14.258], [-4.766, 0.219, 14.288], [-14.241, 0.196, 14.112], [-7.936, 4.48, 14.56], [-3.17, 4.476, 14.512], [-12.671, 4.466, 14.434], [-8.711, 1.915, 14.546], [-3.968, 1.908, 14.581], [-13.442, 1.907, 14.407], [-10.861, 7.039, 16.737], [-8.388, 7.106, 16.487], [-10.809, 4.47, 16.697], [-8.284, 4.546, 16.504], [-5.828, 7.097, 16.614], [-3.318, 7.154, 16.502], [-0.994, 8.401, 16.397], [-5.811, 9.679, 16.681], [-3.27, 4.588, 16.473], [-1.063, 5.906, 16.41], [-13.211, 7.043, 16.308], [-13.152, 9.62, 16.32], [-12.248, 8.258, 18.077], [-9.55, 8.371, 18.047], [-12.223, 5.702, 18.062], [-9.542, 5.773, 18.066], [-7.122, 8.343, 18.04], [-4.645, 8.331, 18.089], [-2.329, 8.529, 18.191], [-7.12, 5.874, 18.01], [-4.656, 5.74, 18.137], [-2.362, 5.974, 18.207], [-0.214, 7.147, 18.192], [-0.218, 4.614, 18.192], [-10.507, 7.626, 19.955], [-8.131, 8.48, 19.955], [-10.507, 5.066, 19.955], [-8.131, 5.92, 19.955], [-5.755, 6.773, 19.955], [-3.379, 7.626, 19.955], [-1.002, 8.48, 19.955], [-5.755, 9.333, 19.955], [-3.379, 5.066, 19.955], [-1.002, 5.92, 19.955], [-12.883, 6.773, 19.955], [-12.883, 9.333, 19.955], [-11.695, 8.48, 21.973], [-9.319, 9.333, 21.973], [-11.695, 5.92, 21.973], [-9.319, 6.773, 21.973], [-6.943, 7.627, 21.973], [-4.567, 8.48, 21.973], [-2.19, 9.333, 21.973], [-6.943, 5.066, 21.973], [-4.567, 5.92, 21.973], [-2.19, 6.773, 21.973], [0.186, 7.627, 21.973], [0.186, 5.066, 21.973]]}, "structure_relaxed_by_DFT": {"cell_angstrom": [[0.0, 5.12, 0.0], [-14.256, 0.0, 0.0], [0.0, 0.0, 27.473]], "elements": ["O", "O", "O", "O", "O", "O", "Al", "Al", "Al", "Al", "Al", "Al", "O", "O", "O", "O", "O", "O", "Al", "Al", "Al", "Al", "Al", "Al", "O", "O", "O", "O", "O", "O", "O", "O", "O", "O", "O", "O", "Al", "Al", "Al", "Al", "Al", "Al", "O", "O", "O", "O", "O", "O", "Al", "Al", "Al", "Al", "Al", "Al", "O", "O", "O", "O", "O", "O", "O", "O", "O", "O", "O", "O", "Al", "Al", "Al", "Al", "Al", "Al", "O", "O", "O", "O", "O", "O", "Al", "Al", "Al", "Al", "Al", "Al", "O", "O", "O", "O", "O", "O", "Fe", "Fe", "Fe", "Fe", "Fe", "Fe", "Fe", "Fe", "Fe", "Fe", "Fe", "Fe", "Fe", "Fe", "Fe", "Fe", "Fe", "Fe", "Fe", "Fe", "Fe", "Fe", "Fe", "Fe", "Fe", "Fe", "Fe", "Fe", "Fe", "Fe", "Fe", "Fe", "Fe", "Fe", "Fe", "Fe", "Fe", "Fe", "Fe", "Fe", "Fe", "Fe", "Fe", "Fe", "Fe", "Fe", "Fe", "Fe"], "positions_angstrom": [[-7.894, 4.013, 5.5], [-3.142, 4.013, 5.5], [-12.646, 4.013, 5.5], [-8.739, 1.453, 5.5], [-3.987, 1.453, 5.5], [-13.491, 1.453, 5.5], [-7.263, 0.559, 5.905], [-2.511, 0.559, 5.905], [-12.015, 0.559, 5.905], [-9.37, 3.12, 5.905], [-4.618, 3.12, 5.905], [-14.122, 3.12, 5.905], [-5.682, 4.595, 6.42], [-0.93, 4.595, 6.42], [-10.434, 4.595, 6.42], [-6.199, 2.035, 6.42], [-1.447, 2.035, 6.42], [-10.951, 2.035, 6.42], [-7.113, 3.477, 7.186], [-2.361, 3.477, 7.186], [-11.865, 3.477, 7.186], [-9.52, 0.916, 7.186], [-4.768, 0.916, 7.186], [-0.016, 0.916, 7.186], [-7.862, 0.176, 7.635], [-3.11, 0.176, 7.635], [-12.614, 0.176, 7.635], [-8.772, 2.736, 7.635], [-4.019, 2.736, 7.635], [-13.524, 2.736, 7.635], [-5.49, 1.002, 8.912], [-0.738, 1.002, 8.912], [-10.242, 1.002, 8.912], [-6.391, 3.562, 8.912], [-1.639, 3.562, 8.912], [-11.143, 3.562, 8.912], [-9.502, 2.791, 9.304], [-4.75, 2.791, 9.304], [-14.254, 2.791, 9.304], [-7.13, 0.23, 9.304], [-2.378, 0.23, 9.304], [-11.882, 0.23, 9.304], [-8.048, 1.672, 9.998], [-3.296, 1.672, 9.998], [-12.8, 1.672, 9.998], [-8.584, 4.233, 9.998], [-3.832, 4.233, 9.998], [-13.336, 4.233, 9.998], [-9.508, 0.553, 10.687], [-4.749, 0.557, 10.695], [-14.257, 0.551, 10.697], [-7.125, 3.113, 10.685], [-2.374, 3.114, 10.699], [-11.884, 3.112, 10.693], [-5.48, 2.349, 11.072], [-0.732, 2.34, 11.076], [-10.238, 2.347, 11.062], [-6.392, 4.908, 11.066], [-1.645, 4.902, 11.077], [-11.151, 4.904, 11.067], [-7.843, 3.191, 12.37], [-3.092, 3.19, 12.398], [-12.604, 3.178, 12.391], [-8.787, 0.634, 12.373], [-4.032, 0.639, 12.392], [-13.538, 0.615, 12.394], [-7.15, 4.994, 12.754], [-2.394, 4.987, 12.782], [-11.894, 4.974, 12.77], [-9.488, 2.433, 12.754], [-4.728, 2.43, 12.777], [0.016, 2.407, 12.783], [-5.684, 3.858, 13.526], [-0.927, 3.839, 13.538], [-10.436, 3.858, 13.505], [-6.198, 1.299, 13.512], [-1.44, 1.286, 13.537], [-10.948, 1.295, 13.504], [-7.136, 2.787, 14.152], [-2.388, 2.782, 14.201], [-11.881, 2.773, 14.189], [-9.504, 0.238, 14.171], [-4.75, 0.229, 14.184], [-14.235, 0.194, 14.195], [-7.92, 4.493, 14.454], [-3.167, 4.515, 14.494], [-12.655, 4.466, 14.505], [-8.715, 1.94, 14.467], [-3.985, 1.945, 14.532], [-13.457, 1.9, 14.516], [-10.639, 7.574, 16.709], [-8.276, 6.949, 16.426], [-10.635, 5.04, 16.698], [-8.246, 4.389, 16.39], [-5.874, 6.442, 16.611], [-3.454, 7.327, 16.556], [-1.117, 8.336, 16.68], [-5.821, 8.996, 16.661], [-3.432, 4.748, 16.49], [-1.143, 5.76, 16.684], [-13.003, 6.716, 16.478], [-12.989, 9.284, 16.496], [-11.854, 8.345, 18.573], [-9.418, 9.033, 18.54], [-11.855, 5.791, 18.569], [-9.431, 6.465, 18.561], [-7.07, 7.549, 18.524], [-4.655, 8.26, 18.559], [-2.317, 9.148, 18.576], [-7.07, 5.002, 18.515], [-4.654, 5.702, 18.546], [-2.309, 6.589, 18.589], [0.07, 7.46, 18.56], [0.074, 4.904, 18.562], [-10.626, 7.446, 20.544], [-8.25, 8.3, 20.544], [-10.626, 4.886, 20.544], [-8.25, 5.739, 20.544], [-5.874, 6.593, 20.544], [-3.498, 7.446, 20.544], [-1.122, 8.3, 20.544], [-5.874, 9.153, 20.544], [-3.498, 4.886, 20.544], [-1.122, 5.739, 20.544], [-13.002, 6.593, 20.544], [-13.002, 9.153, 20.544], [-11.814, 8.3, 22.562], [-9.438, 9.153, 22.562], [-11.814, 5.739, 22.562], [-9.438, 6.593, 22.562], [-7.062, 7.446, 22.562], [-4.686, 8.3, 22.562], [-2.31, 9.153, 22.562], [-7.062, 4.886, 22.562], [-4.686, 5.739, 22.562], [-2.31, 6.593, 22.562], [0.066, 7.446, 22.562], [0.066, 4.886, 22.562]]}, "notes_on_the_results": {"warnings": ["The first layer's atoms have moved sideways against one another by 0.5 Å in rms, so that layer has turned or rearranged under the rest of the film, and the results are for that structure. In PET-MAD this placing takes 1.88 J/m² to part, against a median of 1.78 for all 16.", "Relaxed from where they part, the two sides would give 1.81 J/m². The work to part is less, since a side lies lower when it's relaxed as it was first made."]}, "run_times": ["search of a film's placings with PET-MAD (138 atoms): 155 s on 16 vCPUs (AMD EPYC).", "r²SCAN+rVV10 relaxation of a slab, 2 runs (138 atoms): 303 to 1,029 s each on 60 vCPUs (AMD EPYC).", "r²SCAN+rVV10 relaxation of a slab, 5 runs (48 to 90 atoms): 38 to 432 s each on 16 vCPUs (AMD EPYC, Intel Xeon).", "r²SCAN+rVV10 levels of a slab (138 atoms): 102 s on 60 vCPUs (AMD EPYC)."]}